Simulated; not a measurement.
{"formula": "NaVSi2O6", "space_group": "C2/c", "property": "relaxed structure and ground state", "method": {"name": "PBE0", "program": "dft", "in_general": "The crystal is relaxed with density functional theory in a plane-wave PAW code, using PBE0, a hybrid functional with a quarter of exact exchange, with spin. DFT starts from a learned potential's guess (PET-MAD or PET-OMat) where that lies near the starting structure, and from the starting structure too where the guess goes far. A few collinear magnetic orders are tried wherever a moment survives, and the relaxation keeps the starting symmetry unless such an order lowers it. All this is at 0 K, for perfectly ordered crystals, without zero-point energy, spin–orbit coupling, a Hubbard U or long-range dispersion forces. Here r²SCAN relaxes each crystal first and searches its magnetic orders. PBE0 then relaxes it again on a coarser k-mesh, and its energy is corrected to the usual mesh by the change that r²SCAN shows between the two. In HSE06, where we tested it, that leaves an error of about 2 meV per atom in an insulator, and up to 20 in a metal. Where both functionals give a crystal no moments and a gap of over 0.15 eV, and r²SCAN shows that the coarser mesh displaces its structure, that is corrected in the same way."}, "structure": {"cell": {"a": 9.665, "b": 8.721, "c": 5.312, "beta": 106.92}, "sites": [["Na", "4e", 0, 0.2002, 0.25], ["V", "4e", 0, 0.5944, 0.25], ["Si", "8f", 0.2086, 0.0907, 0.7592], ["O", "8f", 0.1158, 0.4198, 0.1463], ["O", "8f", 0.1373, 0.2568, 0.6945], ["O", "8f", 0.1486, 0.0077, 0.9839]], "relaxed_in": "PBE0", "starting_structure": "a measured one from the Crystallography Open Database", "before_relaxation": {"space_group": "C2/c", "cell": {"a": 9.634, "b": 8.741, "c": 5.296, "beta": 106.9}, "sites": [["Na", "4e", 0, 0.1986, 0.25], ["V", "4e", 0, 0.5949, 0.25], ["Si", "8f", 0.2082, 0.0906, 0.7608], ["O", "8f", 0.1153, 0.4205, 0.144], ["O", "8f", 0.139, 0.2569, 0.6946], ["O", "8f", 0.1476, 0.0092, 0.9868]]}}, "values": {"volume_Å3_per_atom": 10.71, "density_g_per_cm3": 3.51, "band_gap_eV": 4.15, "least_direct_gap_eV": 4.17, "magnetic_order": "antiferromagnetic", "net_spin_moment_μB_per_formula_unit": 0.0, "largest_atomic_spin_moment_μB": 1.52}, "measured": ["Measured at 296 K: a = 9.634 Å, b = 8.741 Å, c = 5.296 Å and β = 106.90° (Ohashi et al., Acta Crystallographica C, 1994; COD 2010143). The relaxed volume is 0.4% larger. In the measured cell, the relaxed fractional coordinates put every atom within 0.03 Å of its measured place."], "notes_on_the_results": {"notes": ["Relaxed NaVSi₂O₆: space group C2/c, 20 atoms in the primitive cell, 10.71 Å³ per atom, 3.51 g/cm³", "Neighbours: Na has 8 O (6 at 2.36 to 2.42 and 2 at 2.84 Å). V has 6 O (2 at 1.94, 2 at 2.06 and 2 at 2.08 Å) [VO₆ octahedron, angles 82 to 96°]. Si has 4 O at 1.60 to 1.65 Å [SiO₄ tetrahedron, angles 105 to 118°]. O1 has 1 Si at 1.63 Å, 2 V at 2.06 and 2.08 Å and 1 Na at 2.36 Å. O2 has 1 Si at 1.60 Å, 1 V at 1.94 Å (Si–O–V 148°) and 1 Na at 2.40 Å. O3 has 2 Si at 1.64 and 1.65 Å (140° apart) and 2 Na at 2.42 and 2.84 Å. The shortest Na–Si distance is 3.02 Å, Si–Si 3.09 Å, V–V 3.13 Å, Na–V 3.20 Å and V–Si 3.23 Å.", "Formation energy: −2.795 eV per atom, from bcc Na (space group Im-3m), bcc V (space group Im-3m), Si (space group Fd-3m) and O₂ molecules.", "Magnetism: antiferromagnetic, with no net moment. Spins are opposed in all of the V–V pairs at 3.13 Å. The spins form alternating (001) layers, 2.5 Å apart. The moments within atomic spheres, whose radii are about 0.4 of each atom's shortest bond and so grow with it, are V ±1.52 μB. r²SCAN searched the magnetic orders from 11 collinear starts, and its best with opposed spins was then relaxed in PBE0, as were parallel spins. In PBE0 it lies 6.9 meV per V below them. In r²SCAN itself, the best order with opposed spins lies 10.2 meV per V below parallel spins.", "r²SCAN had relaxed the crystal to 10.67 Å³ per atom.", "Band gap (PBE0): 4.15 eV, indirect, from the zone-boundary point k = (0.5, 0.5, 0) to the zone-boundary point k = (1, 0, 0). The least direct gap is 4.17 eV, at the zone-boundary point k = (1, 0, 0). On this structure r²SCAN's gap is 1.05 eV, and direct. Here k is in the reciprocal axes of the conventional cell."]}, "run_times": {"this_calculation": ["r²SCAN single point, 6 runs (20 atoms): from 5 s (60 k-points, light settings) to 14 s (60 k-points, spin-polarised, light settings) on 4 vCPUs (AMD EPYC), summing to 64 s.", "r²SCAN single point, 14 runs (spin-polarised): from 9 s (40 atoms, 32 k-points, light settings) to 31 s (20 atoms, 175 k-points) on 16 vCPUs, summing to 4.0 min.", "r²SCAN relaxation, 2 runs (20 atoms, spin-polarised, 6 steps): 17 s (45 k-points) and 18 s (90 k-points) on 16 vCPUs (Intel Xeon).", "PBE0 single point, 2 runs (20 atoms, 30 k-points, spin-polarised): 34 to 87 s each on 16 vCPUs (AMD EPYC).", "PBEsol+U single point, 4 runs (20 atoms, 12 k-points, spin-polarised): 5 to 6 s each on 4 vCPUs (AMD EPYC), summing to 22 s.", "PBEsol+U search for the lowest filling of the orbitals, 2 runs (20 atoms, 12 k-points, spin-polarised, light settings): 21 to 40 s each on 4 vCPUs (AMD EPYC).", "PBE0 single point, 2 runs (20 atoms, 30 k-points, spin-polarised): 2.2 to 2.5 min each on 16 vCPUs (AMD EPYC).", "PBE0 relaxation, 2 runs (20 atoms, 30 k-points, spin-polarised): 1.7 min (7 steps) and 1.8 min (6 steps) on 16 vCPUs (AMD EPYC).", "r²SCAN single point with band energies, 2 runs (20 atoms, 175 k-points, spin-polarised): 24 s (bands at 32 k-points) and 30 s (bands at 107 k-points) on 16 vCPUs (AMD EPYC).", "PBE0 single point with band energies (20 atoms, 36 k-points, bands at 3 k-points, spin-polarised): 2.4 min on 16 vCPUs (AMD EPYC).", "Together these used 5.0 vCPU-hours."]}}